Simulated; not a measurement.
{"formula": "InSn", "space_group": "Cmmm", "property": "orbital make-up of the electronic states", "method": {"name": "r²SCAN, with Löwdin's projections of the states", "program": "our DFT code", "known_error": "In our tests on 61 crystals, our DFT code and VASP agreed within 0.05 eV on a centre and 1 point on a share nine times in ten, but another choice of orbitals often changes a share by 10 to 60% of itself, and typically moves a centre by 0.1 eV, or by 0.3 for an early metal's d and 0.7 for a metal's p."}, "notes": ["Our DFT code projects the states on free atoms' orbitals, made orthogonal by Löwdin's method, and our own script averages over energy, so counts and shares are approximate.", "A shell's centre is the mean energy of the middle 80% of its filled states, over all its element's atoms, and its marks are the means around their 10% and 90% points. Its count includes its share of the bonds, so a formally empty shell has one too.", "Energies are from the Fermi level, and states are counted down to −17 eV. A shell may have gaps between its marks, so its centre is a mean and needn't be a level. Weight in a distant band can pull a mark far out, and the centre too.", "Densities of states are of both spins, and are converged to about 5%, except beside narrow peaks and in dips. Those at the Fermi level are averaged over about 0.1 eV, so beside a steep edge they take in its tail.", "The rest of the states lies in shells that aren't named, such as most elements' outer s, or in no orbital, as between the atoms.", "These states are calculated without spin–orbit coupling, which would split In 5p and Sn 5p.", "The remaining notes are on the crystal's structure and ground state.", "r²SCAN puts grey tin, the reference for Sn, about 0.1 eV per atom too far below white tin, the metal (against the real difference in Mehl et al., arXiv:2010.07168). So a metal's formation energy can be about 0.1 eV too high for each Sn atom, as our fit to measured intermetallics also finds, with a wide scatter. That changes its energy above the hull only where elemental Sn is a competing phase."], "structure": {"cell": {"a": 4.499, "b": 5.344, "c": 4.481}, "sites": [["In", "2a", 0, 0, 0], ["Sn", "2c", 0.5, 0, 0.5]], "relaxed_in": "r²SCAN", "starting_structure": "a calculated one from the Alexandria database"}, "values": {"filled_shells": {"In 5s": {"electrons_per_atom": 1.4, "centre_eV": -4.55, "lower_mark_eV": -8.6, "upper_mark_eV": -1.0}, "In 5p": {"electrons_per_atom": 1.7, "centre_eV": -4.08, "lower_mark_eV": -9.0, "upper_mark_eV": -0.7}, "Sn 5s": {"electrons_per_atom": 1.6, "centre_eV": -6.55, "lower_mark_eV": -9.6, "upper_mark_eV": -2.0}, "Sn 5p": {"electrons_per_atom": 2.3, "centre_eV": -3.09, "lower_mark_eV": -7.5, "upper_mark_eV": -0.6}}, "states_at_the_fermi_level_per_eV_per_atom": 0.48, "mean_states_per_eV_per_atom_in_ranges_from_the_fermi_level": {"−1.5 to 0 eV": 0.45, "−0.3 to 0 eV": 0.47, "0 to 0.3 eV": 0.5, "0 to 1.5 eV": 0.52}, "shares_at_the_fermi_level_percent": {"Sn 5p": 45, "In 5p": 29, "In 5s": 14, "Sn 5s": 8, "the rest": 3}, "states_at_the_fermi_level_per_eV_per_atom_of_its_element": {"In 5s": 0.14, "In 5p": 0.28, "Sn 5s": 0.081, "Sn 5p": 0.44}}, "ground_state": {"method": "r²SCAN", "program": "our DFT code", "energy_above_hull_meV_per_atom": 118, "magnetic_order": "none"}, "notes_on_the_results": {"notes": ["Within 1.5 eV of the Fermi level the density of states, per eV and atom and averaged over about 0.1 eV, is highest (0.54) at +0.95 eV. Within 1.5 eV of the Fermi level it is lowest (0.42) at −0.75 eV.", "The remaining notes are on the crystal's structure and ground state.", "The crystal's relaxation began in space group P2/m with 2 atoms in the primitive cell, and ended within 0.03 Å of the higher symmetry of space group Cmmm."]}, "run_times": {"this_property": ["Our DFT code, r²SCAN single point with density of states (2 atoms, 800 k-points, 5,415-point k-mesh for the density of states): 10 s on 4 vCPUs (AMD EPYC)."]}}